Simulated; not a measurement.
{"formula": "CrNi5Pt2", "space_group": "Pbam", "property": "Bader charges", "method": {"name": "r²SCAN, with Bader's analysis of the density", "program": "our DFT code", "known_error": "In our tests on over 100 crystals, our DFT code's and VASP's mean charges of an element differed by 0.01 e in the median, and by about 0.3 e at most, in perchlorates, where our DFT code's match a calculation with all the electrons."}, "notes": ["Sites are numbered by element in the order of the structure's list, and are given only where an element's atoms differ by 0.05 e or more.", "A Bader charge is not an oxidation state: in a salt it's usually smaller, and in an alloy it also counts how the atoms share the space.", "Our own script averages the atoms' charges, and gives any maximum of the density on a bond between two like atoms of a non-metal or metalloid to those atoms.", "Electrons between the atoms, as in an electride, count as an atom's unless the density has a maximum there.", "The values leave out spin–orbit coupling.", "The remaining notes are on the crystal's structure and ground state.", "r²SCAN puts the magnetic metals Cr, Fe and Co too low in energy beside many of their compounds, so one that has been made can seem unstable, most of all where that element is among its competing phases.", "r²SCAN can give a metal moments that are too large, or that the real one lacks, and can choose the wrong order."], "caution": "The crystal's structure or ground state is in some doubt; see the notes after the results.", "structure": {"cell": {"a": 5.163, "b": 10.313, "c": 3.651}, "sites": [["Cr", "2a", 0, 0, 0], ["Ni", "2c", 0, 0.5, 0], ["Ni", "4g", -0.0062, 0.2505, 0], ["Ni", "4h", 0.2506, 0.6273, 0.5], ["Pt", "4h", 0.2446, 0.3749, 0.5]], "relaxed_in": "r²SCAN", "starting_structure": "a calculated one from the Alexandria database"}, "values": {"mean_charges_e": {"Cr": 1.01, "Ni": 0.13, "Pt": -0.84}, "charges_of_unlike_sites_e": {"Ni1": 0.11, "Ni2": 0.17, "Ni3": 0.11}, "mean_basin_volumes_Å3": {"Cr": 9.5, "Ni": 10.6, "Pt": 17.2}}, "ground_state": {"method": "r²SCAN", "program": "our DFT code", "energy_above_hull_meV_per_atom": 57, "magnetic_order": "ferrimagnetic", "kind_of_order_is_decided_in_this_method": false}, "notes_on_the_results": {"notes": ["The remaining notes are on the crystal's structure and ground state.", "The magnetic order is undecided, since the lowest states are too close to rank with confidence."]}, "run_times": {"this_property": ["Our DFT code, r²SCAN single point with Bader charges (16 atoms, 512 k-points, spin-polarised): 80 s on 16 vCPUs (AMD EPYC)."]}}